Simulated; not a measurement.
{"series": "Grain boundaries in Re (hcp): twins by 180° about the boundary's normal", "what_changes": "the plane", "about": "These values are gathered from the members' own records, and the series may have further members that aren't given here. A pair of members is compared in the methods that have both. The methods disagree on it if two put it in opposite orders, each by more than any stated margin, and it's otherwise too close to tell if one is within that margin. Signs are counted likewise. A percentage is null where the mean size is within the margin. Agreement between methods doesn't show that they're right.", "quantities": [{"quantity": "the boundary's energy, in J/m²"}, {"quantity": "the work of separation, in J/m²"}, {"quantity": "the excess volume, in Å³/Å²", "methods_and_checks": ["DFT at 0 K in the DFT code, on the lowest form that a search with potentials found, but for any that was set aside. r²SCAN relaxed it, and PBEsol and RPBE are single points, scaled to their own bulk volumes. The parted faces keep the boundary's repeat, with no larger reconstruction, and may keep part of the boundary. This sort missed its lab check, of clean boundaries in metals. The median of three of our higher-energy boundaries stood for a polycrystal. The energies were measured hot, and ours are at 0 K. Works of separation are unchecked."], "members": [{"member": "(10-11)[1-210] symmetric tilt boundary", "r²SCAN": 0.03}, {"member": "(10-12)[1-210] symmetric tilt boundary", "r²SCAN": -0.01}, {"member": "(11-21)[1-100] symmetric tilt boundary", "r²SCAN": 0.01}, {"member": "(10-13)[1-210] symmetric tilt boundary", "r²SCAN": 0.07}, {"member": "(11-22)[1-100] symmetric tilt boundary", "r²SCAN": 0.09}, {"member": "(20-21)[1-210] symmetric tilt boundary", "r²SCAN": 0.08}, {"member": "(10-14)[1-210] symmetric tilt boundary", "r²SCAN": 0.09}, {"member": "(11-23)[1-100] symmetric tilt boundary", "r²SCAN": 0.23}, {"member": "(20-23)[1-210] symmetric tilt boundary", "r²SCAN": 0.18}, {"member": "Σ7 (21-30)[0001] symmetric tilt boundary", "note": "With all its atoms free, the cleaved cell's thin grains or its second boundary changed, and r²SCAN's work of separation was 3.51 J/m². So the half of it around that boundary was held, which can leave the work a few per cent high. ", "r²SCAN": 0.17}, {"member": "(21-31) twin boundary", "r²SCAN": 0.17}, {"member": "(11-24)[1-100] symmetric tilt boundary", "r²SCAN": 0.11}, {"member": "(21-32) twin boundary", "r²SCAN": 0.21}, {"member": "(30-31)[1-210] symmetric tilt boundary", "note": "The grains are distorted even in their middles (an atom's neighbours lie up to 0.18 Å from their places), so the two boundaries interact. ", "r²SCAN": 0.17}, {"member": "(21-33) twin boundary", "r²SCAN": 0.12}, {"member": "(30-32)[1-210] symmetric tilt boundary", "r²SCAN": 0.15}, {"member": "(21-34) twin boundary", "r²SCAN": 0.16}, {"member": "(22-41)[1-100] symmetric tilt boundary", "note": "Few or none of the search's random starts led straight to this form, so a lower one may well exist. With all its atoms free, the cleaved cell's thin grains or its second boundary changed, and r²SCAN's work of separation was 4.32 J/m². So the half of it around that boundary was held, which can leave the work a few per cent high.", "r²SCAN": 0.21}, {"member": "Σ13 (31-40)[0001] symmetric tilt boundary", "r²SCAN": 0.32}, {"member": "(31-41) twin boundary", "r²SCAN": 0.24}, {"member": "(30-34)[1-210] symmetric tilt boundary", "note": "With all its atoms free, the cleaved cell's thin grains or its second boundary changed, and r²SCAN's work of separation was 5.27 J/m². So the half of it around that boundary was held, which can leave the work a few per cent high. The grains are distorted even in their middles (an atom's neighbours lie up to 0.23 Å from their places), so the two boundaries interact. ", "r²SCAN": 0.07}, {"member": "(31-42) twin boundary", "note": "The grains are distorted even in their middles (an atom's neighbours lie up to 0.15 Å from their places), so the two boundaries interact. ", "r²SCAN": 0.25}, {"member": "(22-43)[1-100] symmetric tilt boundary", "note": "The grains are distorted even in their middles (an atom's neighbours lie up to 0.14 Å from their places), so the two boundaries interact. ", "r²SCAN": 0.16}, {"member": "(31-43) twin boundary", "r²SCAN": 0.21}, {"member": "(31-44) twin boundary", "note": "The grains are distorted even in their middles (an atom's neighbours lie up to 0.13 Å from their places), so the two boundaries interact. ", "r²SCAN": 0.25}]}]}